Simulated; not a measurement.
{"formula": "BaYCuTe3", "space_group": "Cmcm", "property": "relaxed structure and formation energy", "method": {"name": "r²SCAN+rVV10", "program": "dft", "known_error": "On compounds with a large volume per atom in our tests, it missed measured formation enthalpies by 0.06 eV per atom and volumes by 1.7% on average. Its competing phases and elements may have used one too. Put on one zero, their energies agreed within 0.13 meV per atom in nine of ten, but about one magnetic run in fifty ended in another state."}, "notes": ["A learned potential took the relaxation's first steps, and DFT finished it. No distortion of lower symmetry was looked for, except any that an order of spins or orbitals brings, so the crystal may be unstable against one.", "The values with spin–orbit coupling rest on a further run, with no atom moved. All the others leave it out.", "The hull is built from a list of measured and predicted phases of these elements, in the same method. Most of those were relaxed by a learned potential and then loosely by DFT, which in a few left the potential's cell as it was.", "In our tests the cohesive energies of 22 transition metals missed by 0.4 eV per atom on average, and a compound carries its elements' errors in proportion.", "A label such as Te1 counts that element's sites, in the structure's order.", "The formation energy is relative to bcc Ba, hcp Y (ferromagnetic in r²SCAN+rVV10, unlike the real metal; the moments lower that metal by about 40 meV per Y atom), fcc Cu and trigonal Te.", "r²SCAN+rVV10 puts Cu's and Ag's filled d levels too high, so such a compound's gap is typically 0.6 to 1.1 eV too narrow, and can close.", "With spin–orbit coupling a gap in r²SCAN+rVV10 is usually too narrow, so it needn't be nearer the real one than the gap without."], "caution": "Some of these results are doubtful; see the notes after them.", "values": {"formation_energy_eV_per_atom": -1.482, "energy_above_hull_meV_per_atom": 0, "cohesive_energy_eV_per_atom": 4.52, "band_gap_eV": 0.75, "gap_is_direct": false, "least_direct_gap_eV": 1.09, "density_g_per_cm3": 6.03, "volume_Å3_per_atom": 30.86, "magnetic_order": "none", "formation_energy_with_spin_orbit_eV_per_atom": -1.473, "band_gap_with_spin_orbit_eV": 0.56, "least_direct_gap_with_spin_orbit_eV": 0.92, "dimensions_of_bonding": 3, "is_polar": false, "nearest_neighbours_Å": {"Cu–Te": 2.64, "Y–Te": 3.02, "Ba–Te": 3.46}, "neighbours": {"Ba": "8 Te (2 at 3.46, 4 at 3.50 and 2 at 3.90 Å) and 2 Cu at 3.90 Å", "Y": "6 Te (2 at 3.02 and 4 at 3.08 Å) [YTe₆ octahedron]", "Cu": "4 Te (2 at 2.64 and 2 at 2.68 Å) [CuTe₄ tetrahedron]", "Te1": "2 Cu at 2.68 Å (111° apart), 2 Y at 3.02 Å and 2 Ba at 3.46 Å", "Te2": "1 Cu at 2.64 Å, 2 Y at 3.08 Å and 3 Ba (2 at 3.50 and 1 at 3.90 Å)"}, "shortest_distances_of_other_pairs_Å": {"Y–Cu": 3.63}, "lowest_mixture_of_other_formulas": [{"formula": "BaY2Te4", "space_group": "Pnma", "share_of_atoms": 0.583, "formation_energy_eV_per_atom": -1.85, "structure_is_from": "the Materials Project"}, {"formula": "Cu7Te4", "space_group": "P-3m1", "share_of_atoms": 0.229, "formation_energy_eV_per_atom": -0.071, "structure_is_from": "OQMD"}, {"formula": "BaTe", "space_group": "Fm-3m", "share_of_atoms": 0.167, "formation_energy_eV_per_atom": -2.114, "structure_is_from": "the Materials Project"}, {"formula": "Cu", "share_of_atoms": 0.021}], "energy_above_that_mixture_meV_per_atom": -35}, "measured": ["Measured at an unlisted temperature: a = 4.401 Å, b = 14.706 Å and c = 11.287 Å (Yang and Ibers, Journal of Solid State Chemistry 147, 366, 1999; COD 1522271). The relaxed volume is 1.4% larger. In the measured cell, the relaxed fractional coordinates put every atom within 0.03 Å of its measured place.", "Measured: volume 30.44 Å³/atom (diffraction)."], "structure": {"cell": {"a": 4.41, "b": 14.79, "c": 11.355}, "sites": [["Ba", "4c", 0, 0.2507, 0.25], ["Y", "4a", 0, 0, 0], ["Cu", "4c", 0, 0.5334, 0.25], ["Te", "4c", 0, 0.9306, 0.25], ["Te", "8f", 0, 0.3625, 0.5613]], "relaxed_in": "r²SCAN+rVV10", "before_relaxation": {"source": "a measured one from the Crystallography Open Database", "space_group": "Cmcm", "cell": {"a": 4.401, "b": 14.706, "c": 11.287}, "sites": [["Ba", "4c", 0, 0.25, 0.25], ["Y", "4a", 0, 0, 0], ["Cu", "4c", 0, 0.5327, 0.25], ["Te", "4c", 0, 0.9291, 0.25], ["Te", "8f", 0, 0.3622, 0.5592]]}}, "notes_on_the_results": {"notes": ["Through its 8 Te, Ba shares faces with 2 Ba, edges with 4 Ba, 6 Y and 3 Cu, and corners with 4 Y and 4 Cu. Through its 6 Te, Y shares edges with 6 Ba, 2 Y and 4 Cu, and corners with 4 Ba and 2 Y (Y–Te–Y 140°). Through its 4 Te, Cu shares edges with 3 Ba and 4 Y, and corners with 4 Ba and 2 Cu (Cu–Te–Cu 111°).", "Another structure of this formula, one built by analogy with a form of BaLaCuTe₃, in space group Pnma, lies 1 meV per atom above the crystal, which counts as a tie, and has nearly the same volume.", "The relaxed crystal is itself among the listed phases, one from the Materials Project, and the Materials Project or the COD lists a sample in its space group.", "No moments survive from a start with parallel spins.", "The band gap is indirect, from Γ to the zone-boundary point k = (0, 1, 0). The least direct gap lies at the zone-boundary point k = (0, 1, 0). Here k is in the reciprocal axes of the conventional cell."]}, "run_times": {"relaxation_and_ground_state": ["r²SCAN+rVV10 single point, 3 runs (12 atoms): from 11 s (48 k-points) to 29 s (24 k-points, spin-polarised) on 4 vCPUs, summing to 56 s.", "r²SCAN+rVV10 single point (12 atoms, 160 k-points): 10 s on 16 vCPUs (AMD EPYC).", "r²SCAN+rVV10 relaxation (12 atoms, 81 k-points, 6 steps): 13 s on 16 vCPUs (AMD EPYC).", "r²SCAN+rVV10 single point with band energies, 2 runs (12 atoms, 80 k-points): 10 s (bands at 17 k-points) and 15 s (bands at 82 k-points) on 16 vCPUs (AMD EPYC).", "r²SCAN+rVV10+SOC single point with band energies, 2 runs (12 atoms, 48 k-points): 16 s (bands at 10 k-points) and 23 s (with a search for the band edges over many further k-points) on 16 vCPUs (AMD EPYC).", "Together these used 27 vCPU-minutes."]}}